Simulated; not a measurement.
{"formula": "La3Mo4O16F", "space_group": "P-1", "property": "point defect", "of": {"defect": "interstitial H"}, "method": {"name": "r²SCAN supercell at one k-point, searched from several starting structures in PBEsol, corrected for its size, and set against HSE06's band edges", "program": "VASP 6.6.1, with our DFT code for the band edges and the permittivity, and pydefect 0.10.1 for the correction", "known_error": "Hydrogen's levels were 0.07 eV from measured ones on average in eight semiconductors, though in wide gaps it came out deep where a shallow state is also seen; formation energies were 0.5 eV off for Schottky and Frenkel pairs, nearly all in halides, and a like calculation of neutral oxygen vacancies was 0.8 eV off."}, "notes": ["Charges from +1 to −1 were calculated, in a supercell of 96 atoms whose images lie 9.4 Å apart. There, at one mean-value k-point, away from Γ, VASP relaxed eleven defect structures with PBEsol, and then, with r²SCAN, the best at each charge that the defect held. A relaxation stops, often at its first step in the second functional, once it is predicted to gain under 4 meV more in the first or 8 meV in the second, and that gain is counted. One that runs out of steps may have up to 50 meV left. The size correction (after Kumagai and Oba) uses a static permittivity of 11.8 to 14.1 by axis.", "The remaining notes are on the crystal's structure and ground state.", "In a wide-gap oxide of Ti, V, Nb, Ta, Mo or W, the gap in r²SCAN is typically 0 to 15% below the measured edge of absorption, by our tests."], "caution": "Some of these results are doubtful; see the notes after them.", "structure": {"cell": {"a": 7.255, "b": 7.461, "c": 14.74, "alpha": 102.36, "beta": 101.33, "gamma": 100.24}, "sites": [["La", "2i", 0.1085, 0.1643, 0.2389], ["La", "2i", 0.2162, 0.7206, 0.3774], ["La", "2i", 0.2797, 0.6555, 0.1052], ["Mo", "2i", 0.1603, 0.4255, 0.8309], ["Mo", "2i", 0.2286, 0.2598, 0.4883], ["Mo", "2i", 0.3089, 0.0918, 0.015], ["Mo", "2i", 0.4003, 0.9246, 0.6715], ["O", "2i", 0.0291, 0.7859, 0.2139], ["O", "2i", 0.0697, 0.2275, 0.5616], ["O", "2i", 0.0915, 0.5448, 0.9321], ["O", "2i", 0.1249, 0.543, 0.7412], ["O", "2i", 0.1429, 0.9613, 0.9081], ["O", "2i", 0.164, 0.4168, 0.4186], ["O", "2i", 0.191, 0.9176, 0.7151], ["O", "2i", 0.2086, 0.0572, 0.3921], ["O", "2i", 0.24, 0.3051, 0.0436], ["O", "2i", 0.2631, 0.9957, 0.1141], ["O", "2i", 0.3346, 0.8928, 0.5466], ["O", "2i", 0.3951, 0.388, 0.8611], ["O", "2i", 0.4349, 0.8498, 0.2765], ["O", "2i", 0.4505, 0.8272, 0.0001], ["O", "2i", 0.4635, 0.3375, 0.5595], ["O", "2i", 0.4752, 0.2444, 0.3], ["F", "2i", 0.2317, 0.4854, 0.2309]], "relaxed_in": "r²SCAN", "starting_structure": "a calculated one from the Materials Project"}, "values": {"host_band_gap_eV": 5.09, "stable_charges": [1, 0, -1], "transition_levels": [{"charges": "+1/0", "above_valence_band_eV": 3.83, "below_conduction_band_eV": 1.26}, {"charges": "0/-1", "above_valence_band_eV": 4.37, "below_conduction_band_eV": 0.72}], "formation_energy_with_fermi_level_at_valence_band_top_eV": {"+1": -2.47, "0": 1.35, "-1": 5.72}, "formation_energy_with_fermi_level_in_mid_gap_eV": 0.07, "growth_for_these_energies": {"favours_the_defect": "most", "chemical_potentials_from_elements_at_0_K_eV": {"H": -0.71}, "in_equilibrium_with": ["H₂ gas at 1000 K and 1 bar"]}, "unpaired_electrons": {"+1": 0, "0": 1, "-1": 0}, "capture_of_a_carrier": {"charge_before": 0, "captures": "hole", "zero_phonon_line_eV": 3.83, "relaxation_energy_eV": 1.45, "mean_phonon_energy_meV": 83, "huang_rhys_factor": 17.5, "classical_barrier_to_nonradiative_capture_eV": 0.97, "emission_peak_if_radiative_eV": 2.37, "emission_width_at_300_K_eV": 0.85}}, "ground_state": {"method": "r²SCAN", "program": "our DFT code", "energy_above_hull_meV_per_atom": 8, "magnetic_order": "none"}, "notes_on_the_results": {"notes": ["Aligned by the mean electrostatic potential, HSE06's valence-band top lies 0.69 eV below r²SCAN's, and its conduction-band bottom 0.40 eV above r²SCAN's, whose gap is 4.00 eV with the supercell's settings. Unless it is said below, a deep level stays put while those edges move, so its depth changes by that edge's shift.", "At a charge of +1, it has 2 O at 1.15 to 1.26 Å. At a charge of 0, with one unpaired electron and 85% of the atoms' spin on one Mo, it has 1 O at 0.98 Å. At a charge of −1, it has 1 Mo at 1.75 Å.", "At a charge of 0 the defect can capture a hole from the valence-band top, which frees 3.83 eV. The atoms then move, by 3.6 amu^½ Å in mass-weighted distance, and give 1.45 eV to phonons, so the emission peaks at 2.37 eV. Of that relaxation, 0.30 eV is the correction for the cell's size, mostly for the ions' polarisation beyond it. The motion and its forces are only those within the cell. By the forces that set off that motion, the phonons' mean energy is 83 meV, and so the Huang–Rhys factor is 18. That makes the band 0.82 eV wide at half its height in the cold, and 0.85 eV at 300 K. The two states' parabolas cross 0.97 eV up, which is the classical barrier to capture without light. Any error in HSE06's gap passes into these energies. Stiff modes rule the phonons' mean energy, so the Huang–Rhys factor is a lower bound. The hole is taken from its band's edge, though by this method it first traps itself in this crystal, by 1.06 eV, which would lower the zero-phonon line by as much. In our tests in GaN, this method's emission peaks were 0.15 to 0.9 eV too low.", "H₂ is taken as no richer than at 1000 K and 1 bar, and all else is at 0 K. Steam and hydrogen's other gaseous compounds are counted only as solids at 0 K, so in a crystal that hydrogen reduces easily the true formation energy is higher. With the Fermi level less than 2.47 eV above the valence-band top its energy is below zero, so it would form until it had pushed the Fermi level back.", "By this method, the last electron at a charge of −1 is bound hardly more deeply, if at all, than one that traps itself in the perfect crystal, which gains 1.06 eV with its self-interaction avoided. So it may belong or pass to the host, and that charge may not be stable. Only its likeliest places were calculated, so a lower one may have been missed. Only the nearest neighbours are listed, so longer bonds may be left out. In such a compound of Mo, HSE06's gap may be too wide as well as too narrow, and the levels' depths err with it. The edges' error also passes into the formation energies of charged states, and of those with a shallow or localised carrier."]}, "run_times": {"this_property": ["Our DFT code, r²SCAN single point (48 atoms, 18 k-points): 17 s on 16 vCPUs (AMD EPYC).", "Our DFT code, HSE06 single point with band energies (48 atoms, 8 k-points, bands at 5 k-points): 8.1 min on 32 vCPUs (AMD EPYC).", "Our DFT code, r²SCAN single point with band energies (48 atoms, 32 k-points, bands at 4 k-points): 11 s on 16 vCPUs (AMD EPYC).", "Our DFT code, r²SCAN DFPT Γ-point phonons, permittivity and Born charges with their ground state (48 atoms, 18 k-points, further k-points of its own for the field's response): 5.0 min on 16 vCPUs (AMD EPYC).", "pydefect, finite-size charge corrections, 14 runs: 2 to 3 s each on 4 vCPUs (AMD EPYC), summing to 34 s.", "Its runs, timed or not, include those on the perfect crystal, and any on an element, but not those behind its hull of competing phases."]}}